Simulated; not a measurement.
{"formula": "Ba4Nb3O10", "space_group": "I4/mmm", "property": "electric field gradients and quadrupole couplings", "method": {"name": "r²SCAN", "program": "dft", "known_error": "In our tests on 74 crystals, 83 quadrupole couplings of various elements lay typically 10% from the measured ones, and within 25% four times in five, though small ones can be far off."}, "caution": "Some of these results are doubtful; see the notes after them.", "structure": {"cell": {"a": 4.107, "c": 29.717}, "sites": [["Ba", "4e", 0, 0, 0.2972], ["Ba", "4e", 0, 0, 0.432], ["Nb", "2a", 0, 0, 0], ["Nb", "4e", 0, 0, 0.1379], ["O", "4c", 0, 0.5, 0], ["O", "4e", 0, 0, 0.0696], ["O", "4e", 0, 0, 0.2067], ["O", "8g", 0, 0.5, 0.138]], "relaxed_in": "r²SCAN", "starting_structure": "a calculated one from the Alexandria database"}, "values": {"sites": null}, "ground_state": {"method": "r²SCAN", "program": "dft", "energy_above_hull_meV_per_atom": 0, "magnetic_order": "none"}, "notes_on_the_results": {"notes": ["The gradients are for atoms at rest. Vzz is the tensor's principal value of largest size, in 10²¹ V/m², and η its asymmetry. C_Q is the size of eQVzz/h, for ⁹³Nb, which has spin 9/2 and Q = −320 mb (Stone, IAEA, INDC(NDS)-0833, 2021). A site's number counts its element's sites in the structure's order. None is given as a value, since a gradient at Nb didn't settle.", "The gradient at Nb1 didn't settle, since its Vzz of about +0.45 changes by 0.38 on a coarser mesh of k-points.", "At Nb2, Vzz = −1.32 along c (towards a neighbouring O) and η = 0, so ⁹³Nb has C_Q = 10.2 MHz and its highest NQR line at 1.70 MHz.", "By Löwdin's projections, Nb2's d orbitals hold 3.34 electrons, and dxy + dx²−y² − (dxz + dyz)/2 − dz² is +0.12, with z along the axis of Vzz. These counts move charge from anions to cations, so they compare only between sites with like neighbours, and to about 0.03 electron. A positive imbalance makes Vzz more positive, but uneven p orbitals, which aren't counted, often outweigh it.", "Vzz at other sites: Ba1 −4.93, Ba2 +0.41, O1 +0.67, O2 +0.21, O3 −0.58, O4 +1.04.", "At another element's site that isn't called unsure, a coarser mesh of k-points may change the gradient by up to a quarter, or by 0.04 × 10²¹ V/m² where it is small."]}, "run_times": {"this_property": ["r²SCAN single point with electric field gradients (17 atoms, 1,024 k-points): 13 s on 16 vCPUs (AMD EPYC).", "r²SCAN single point with electric field gradients (17 atoms, 400 k-points): 20 s on 4 vCPUs (AMD EPYC).", "r²SCAN single point (17 atoms, 400 k-points): 27 s on 4 vCPUs (AMD EPYC).", "Together these used 6.6 vCPU-minutes."]}}